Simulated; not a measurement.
{"formula": "Co2SiO4", "space_group": "Pnma", "property": "sound speeds, the Debye temperature, and rough estimates of the thermal conductivity", "method": {"name": "Christoffel's equation for sound, starting from the crystal as relaxed in r²SCAN+D4", "program": "dft", "run_in": "r²SCAN+D4", "by_quantity": ["Debye temperature, longitudinal speed of sound, transverse speed of sound: r²SCAN+D4, from the elastic constants"], "in_general": "The elastic constants, from strained cells in the ground state's own method, give the speeds and the Debye temperature. Cahill's model gives the conductivity of a glass, and Slack's formula a rough one for the crystal, with no scattering calculated and the anharmonicity guessed from Poisson's ratio. In our test on 51 measured crystals, with r²SCAN's elastic constants, Slack's was typically off by a factor of 2.6, either way. The ground state's own program gives the stresses. Our own scripts fit the elastic constants to them, and apply the published formulas."}, "structure": {"cell": {"a": 10.192, "b": 5.96, "c": 4.778}, "sites": [["Co", "4a", 0, 0, 0], ["Co", "4c", 0.2232, 0.25, 0.4916], ["Si", "4c", 0.4044, 0.25, 0.9279], ["O", "4c", 0.0524, 0.25, 0.7146], ["O", "4c", 0.4079, 0.25, 0.2672], ["O", "8d", 0.1651, 0.532, 0.2801]], "relaxed_in": "r²SCAN+D4", "starting_structure": "a measured one from the Crystallography Open Database"}, "values": {"longitudinal_sound_speed_of_a_polycrystal_in_km/s": 7.02, "shear_sound_speed_of_a_polycrystal_in_km/s": 3.59, "Debye_mean_of_the_sound_speeds_in_km/s": 4.0, "highest_sound_speed_in_any_direction_in_km/s": 7.99, "lowest_sound_speed_in_any_direction_in_km/s": 3.21, "acoustic_impedance_of_a_polycrystal_in_MRayl": 33.7, "Debye_temperature_from_the_elastic_constants_in_K": 547, "least_lattice_thermal_conductivity_at_300_K_by_Cahill's_model_in_W/(m_K)": 1.32, "lattice_thermal_conductivity_at_300_K_by_Slack's_formula_in_W/(m_K)": 3.2}, "notes_on_the_results": {"notes": ["Sound, from the elastic constants by the DFT code's r²SCAN+D4: in a polycrystal 7.02 km/s lengthwise and 3.59 in shear, from a bulk modulus of 154 GPa, a shear modulus of 62.0 GPa and a density of 4.81 g/cm³. Its acoustic impedance is 33.7 MRayl.", "The three waves' speeds in km/s are 6.48, 3.71 and 3.21 along a; 7.04, 3.58 and 3.21 along b; 7.99, 3.71 and 3.58 along c. Over all directions they range from 3.21 to 7.99.", "Debye temperature: 547 K, from a mean speed of 4.00 km/s, which is over the single crystal's directions and weights the slowest waves most.", "Cahill's model gives 1.32 W/(m K) at 300 K for the conductivity that its lattice would have as a glass, which is roughly the least that it could have.", "Slack's formula gives 3.2 W/(m K) at 300 K, for 28 atoms in the primitive cell and a Grüneisen parameter of 1.92, which is only guessed from Poisson's ratio, 0.32. No scattering of phonons was calculated.", "A scan of these strained cells with the program dftd4 found no sharp step in D4."]}, "run_times": {"this_calculation": ["r²SCAN+D4 relaxation in a fixed cell for the elastic constants, 12 runs (28 atoms, 72 k-points, spin-polarised): from 3.9 min (3 steps) to 19 min (7 steps) on 16 vCPUs, summing to 83 min.", "r²SCAN+D4 relaxation in a fixed cell for the elastic constants (28 atoms, 72 k-points, spin-polarised, 8 steps): 18 min on 32 vCPUs (Intel Xeon).", "r²SCAN+D4 relaxation in a fixed cell for the elastic constants, with its SCF unconverged (28 atoms, 72 k-points, spin-polarised): 2.3 min on 16 vCPUs (AMD EPYC).", "dftd4, D4 dispersion coefficients under strain (28 atoms): 2 s on 4 vCPUs (Intel Xeon).", "Together these used 33 vCPU-hours."]}}